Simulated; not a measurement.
{"formula": "CaSnS3", "space_group": "R-3", "property": "effective masses", "method": {"name": "r²SCAN without spin–orbit coupling or phonons, as the bare bands' conductivity masses, averaged over each edge's carriers at 300 K", "program": "The DFT code and BoltzTraP2 26.3.1", "known_error": "In our tests against HSE06 with spin–orbit coupling, r²SCAN's mean masses were 8% off for the electrons of 12 semiconductors and 13% off for the holes of nine, which were mostly too light."}, "notes": ["A carrier's mass is the harmonic mean over directions.", "The distance to the next band is the least at one k-point, among the states within 0.1 eV of the edge.", "Coordinates of k are in the reciprocal axes of the conventional cell.", "The remaining notes are on the crystal's structure and ground state.", "The gap in r²SCAN is typically 20 to 30% too narrow, by our tests."], "caution": "Some of these results are doubtful; see the notes after them.", "values": {"electron_mass_mₑ": 1.2, "electron_masses_by_direction_mₑ": {"in the ab plane": 1.2, "along c": 1.1}, "electron_density_of_states_mass_mₑ": 1.6, "effective_density_of_conduction_states_at_300_K_per_cm3": 5e+19, "conduction_bottom_at": "zone-boundary point k = (0, 0, 1.5)", "distance_to_the_next_conduction_band_eV": 0.24, "hole_mass_mₑ": 1.5, "hole_masses_by_direction_mₑ": {"in the ab plane": 1.2, "along c": 2.9}, "hole_density_of_states_mass_mₑ": 6.6, "effective_density_of_valence_states_at_300_K_per_cm3": 4.3e+20, "valence_top_at": "near k = (0.23, −0.12, 0.87)", "distance_to_the_next_valence_band_eV": 0.0}, "structure": {"cell": {"a": 6.68, "c": 18.642}, "sites": [["Ca", "6c", 0, 0, 0.1431], ["Sn", "6c", 0, 0, 0.3421], ["S", "18f", 0.0166, 0.3812, 0.9214]], "relaxed_in": "r²SCAN", "starting_structure": "a calculated one from the Open Quantum Materials Database"}, "ground_state": {"method": "r²SCAN", "program": "dft", "energy_above_hull_meV_per_atom": 66, "magnetic_order": "none"}, "notes_on_the_results": {"notes": ["HSE06 puts the conduction bottom at Γ, so the electrons' masses may differ from these."]}, "run_times": {"this_property": ["r²SCAN single point with band energies, 3 runs (10 atoms, 50 k-points): from 7 s (bands at 1 k-point) to 11 s (bands at 40 k-points) on 4 vCPUs (AMD EPYC), summing to 27 s.", "r²SCAN single point with band energies, 4 runs (10 atoms, 50 k-points): from 9 s (bands at 252 k-points) to 15 s (bands at 320 k-points) on 16 vCPUs (AMD EPYC), summing to 51 s.", "BoltzTraP2, band interpolation and Boltzmann transport (10 atoms, 7 bands, 550 irreducible k-points): 30 s on 4 vCPUs (AMD EPYC).", "Together these used 17 vCPU-minutes."]}}